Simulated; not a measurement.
{"formula": "C16H16Np", "space_group": "P2_1/c", "property": "refractive index and optical absorption", "method": {"name": "r²SCAN+rVV10 by independent particles, moved to HSE06's gap, without excitons, local fields, phonons or spin–orbit coupling", "program": "dft", "known_error": "We have no test on magnets, and in our tests on 54 other crystals with direct gaps over 1.2 eV, it missed the refractive index measured below the gap by 3% on average."}, "notes": ["In a magnet one shift for all transitions is crude, and those within an ion's own shell, which colour many such crystals, are missing. With Np, spin–orbit coupling could lower the edge by anything from almost nothing to about 1.2 eV, and no value from this spectrum is corrected for that. If p, d or f levels of Np form a band edge, spin–orbit coupling mixes them, which can brighten a weak or forbidden transition, though not one that parity forbids, and can shrink the spread between polarisations. r²SCAN+rVV10 misplaces the f levels of Np, so the transitions from or to them are unreliable.", "Spin–orbit coupling, which is left out, splits a partly filled f shell, and may change the gap and this spectrum markedly.", "The onsets share the error of HSE06's gap. We have no test on such magnets, and in our tests on four magnetic dioxides of actinides HSE06 missed the measured gap by 0.3 eV on average.", "Coordinates of k are in the reciprocal axes of the conventional cell.", "The remaining notes are on the crystal's structure and ground state.", "A partly filled 5f shell has several states in r²SCAN, and a calculation can end in one that is up to 0.1 eV per atom above the lowest, with another gap and another ranking of the magnetic orders.", "The ground state's moments on neptunium are the spins alone, without the orbital moments that spin–orbit coupling brings. The real moments on neptunium, and their order, may be quite different, or they may vanish.", "r²SCAN puts the filled 5f levels of neptunium too high and the empty ones too low, so the real gap may be much wider than r²SCAN's.", "With spin–orbit coupling a gap in r²SCAN+rVV10 is usually too narrow, so it needn't be nearer the real one than the gap without.", "r²SCAN+rVV10 can choose the wrong magnetic order, or give one to a crystal that really has none."], "caution": "The crystal's structure or ground state is in some doubt; see the notes after the results.", "structure": {"cell": {"a": 6.94, "b": 8.605, "c": 11.573, "beta": 117.48}, "sites": [["Np", "2a", 0, 0, 0], ["C", "4e", 0.0541, 0.0162, 0.7878], ["C", "4e", 0.0992, 0.7004, 0.0303], ["C", "4e", 0.1275, 0.2094, 0.5162], ["C", "4e", 0.1721, 0.5222, 0.7564], ["C", "4e", 0.2356, 0.0927, 0.8857], ["C", "4e", 0.2669, 0.2055, 0.9815], ["C", "4e", 0.2811, 0.7256, 0.63], ["C", "4e", 0.3108, 0.6091, 0.7225], ["H", "4e", 0.1, 0.5758, 0.2411], ["H", "4e", 0.142, 0.6263, 0.9697], ["H", "4e", 0.2145, 0.1411, 0.604], ["H", "4e", 0.2575, 0.0671, 0.3284], ["H", "4e", 0.3878, 0.0453, 0.8962], ["H", "4e", 0.4376, 0.2246, 0.0486], ["H", "4e", 0.4319, 0.743, 0.129], ["H", "4e", 0.4781, 0.5696, 0.7738]], "relaxed_in": "r²SCAN+rVV10", "starting_structure": "a measured one from the Crystallography Open Database"}, "values": {"refractive_index_at_long_wavelengths": 1.91, "electronic_permittivity": 3.64, "refractive_index_at_589_nm": 1.97, "refractive_index_at_589_nm_by_polarisation": {"along b": 1.95, "at 3° from c": 1.95, "nearly perpendicular to the bc plane": 2.01}, "birefringence_at_long_wavelengths": 0.067, "birefringence_at_589_nm": 0.066, "abbe_number": null, "onset_of_direct_absorption_at_1_per_μm_eV": 3.56, "onset_above_band_gap_eV": 1.07, "onset_of_direct_absorption_at_10_per_μm_eV": 3.8, "direct_absorption_at_589_nm_per_μm": 0, "efficiency_of_an_ideal_solar_cell_0.5_μm_thick_by_direct_absorption_percent": 1.2}, "ground_state": {"method": "r²SCAN+rVV10", "program": "dft", "energy_above_hull_meV_per_atom": 167, "magnetic_order": "ferromagnetic", "kind_of_order_is_decided_in_this_method": false}, "notes_on_the_results": {"notes": ["Every transition is moved up by 1.29 eV, which makes the least direct gap 2.83 eV, as in HSE06. The band gap in HSE06 is 2.49 eV, and without a phonon or the flip of a spin nothing is absorbed between the two.", "The transition across r²SCAN+rVV10's least direct gap, at the zone-boundary point k = (0.5, 0, 0), is forbidden or nearly so: its Kane energy 2|p|²/m is under 0.01 eV. The first transition at that point whose mean Kane energy is 1 eV or more lies 1.63 eV higher.", "Direct absorption that is under 1 per μm, but can still matter in a thick piece, begins at the least direct gap of 2.83 eV.", "Some polarisation reaches 1 per μm at 3.54 eV, and at 3.64 eV all of them do, a spread of 0.10 eV. The first polarisation lies along b and the last at 3° from c, 90° apart. In between, the strongest absorption falls back to 1.8 per μm, at 3.61 eV.", "Up to 10 eV, the mean ε₂, smoothed by 0.1 eV, has 6 peaks, of which the lowest in energy and the most prominent are 0.79 at 3.8 eV, 4.0 at 4.5 eV, 1.7 at 5.1 eV and 8.6 at 6.8 eV.", "The mean index rises by 0.0504 from 656 to 486 nm, for an Abbe number of 19.2, which doesn't count, since with the flip of a spin the crystal could absorb some of that light across its band gap.", "Sunlight (AM1.5G) offers 6.3 mA/cm² above the band gap of 2.49 eV, of which a film 500 nm thick on a mirror, with no reflection at its front, absorbs 0.6 by direct transitions. With only the radiative loss of a perfect absorber with that gap, a film's efficiency would be 1.2%.", "The remaining notes are on the crystal's structure and ground state.", "Its volume ends 5% smaller than in the measured structure from which it began. The calculation leaves out thermal and zero-point expansion.", "The magnetic order is undecided, since the lowest states are too close to rank with confidence.", "The gap depends on the order: in r²SCAN+rVV10 and on the same k-points, another state, with opposed spins and no net moment, has a gap that is 0.08 eV wider."]}, "run_times": {"this_property": ["HSE06 single point with band energies (66 atoms, 12 k-points, bands at 8 k-points, spin-polarised): 50 min on 16 vCPUs (Intel Xeon).", "HSE06 single point with band energies (66 atoms, 12 k-points, bands at 8 k-points, spin-polarised): 42 min on 32 vCPUs (Intel Xeon).", "PBEsol+U single point, 2 runs (66 atoms, 6 k-points, spin-polarised): 56 s to 8.1 min each on 4 vCPUs (Intel Xeon).", "PBEsol+U search for the lowest filling of the orbitals (66 atoms, 6 k-points, spin-polarised, light settings): 11 min on 4 vCPUs (Intel Xeon).", "r²SCAN+rVV10 single point with independent-particle optics, with its SCF unconverged, 2 runs (66 atoms, 72 k-points, 177 empty bands, spin-polarised): 6.8 to 19 min each on 16 vCPUs (Intel Xeon).", "r²SCAN+rVV10 single point with independent-particle optics, 2 runs (66 atoms, 72 k-points, spin-polarised): 13 min (1 k-point for the optics, 108 empty bands) and 44 min (177 empty bands, k·p interpolation between the k-points) on 32 vCPUs (Intel Xeon).", "Together these used 75 vCPU-hours."]}}